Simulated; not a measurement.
{"formula": "HfZrO4", "space_group": "P2_1", "property": "spontaneous polarisation and its reversal", "method": {"name": "r²SCAN, by the Berry phase along a path from a relaxed non-polar structure, at 0 K", "program": "The DFT code, with our own scripts for that structure, the path, the branch and the barrier", "known_error": "In our tests on 22 ferroelectric phases, the polarisation at 0 K was typically 28% from the one measured at finite temperature and usually too high, by half or more in all five with barriers under 5 meV per atom. At worst it was 6.6 times the measured one in SrBi₂Ta₂O₉ and 3.5 times in Sn₂P₂S₆, or 1.9 and 2.3 times other published values, which we took up only after seeing those misses. No measurement tests the barrier or the field."}, "notes": ["The polarisation is the change from the reference, a non-polar structure halfway to the reversed crystal, on the one branch that the Berry phase follows over 7 points of a path from there to the crystal, which are interpolated and not relaxed. It is the charge that this route carries, and one that moves other atoms, or turns whole molecules, can give another size or the opposite sign.", "The reference was relaxed with its symmetry held, and is given with its own axes, origin and order of sites.", "The ideal field comes from the path's steepest slope of the energy against the polarisation, with the whole crystal turning over at once. Real crystals switch at far lower fields, by moving the walls between domains, if they don't break down first.", "Of six far references that were found, DFT was given only the two that a learned potential, PET-OMat, chose after relaxing each itself. No value here is the potential's.", "The values leave out spin–orbit coupling.", "The remaining notes are on the crystal's structure and ground state.", "The gap in r²SCAN is typically 20 to 30% too narrow, by our tests."], "caution": "Some of these results are doubtful; see the notes after them.", "values": {"spontaneous_polarisation_μC_per_cm2": 51.8, "switching_barrier_upper_bound_meV_per_atom": 27.9, "polar_well_depth_upper_bound_meV_per_atom": 18.9, "ideal_switching_field_upper_bound_MV_per_cm": 24.4, "its_components_along_the_axes_μC_per_cm2": {"b": 51.8}, "quanta_between_branches_μC_per_cm2": {"b": 60.2}, "shifts_along_the_polarisation_Å": {"Hf": 0.28, "Zr": 0.28, "O1": 0.28, "O2": 0.28, "O3": -0.29, "O4": -0.27}, "reference_band_gap_eV": 4.85, "reference_energy_above_the_crystal_meV_per_atom": 18.9, "reference_structure": {"space_group": "P-4m2", "cell": {"a": 3.589, "c": 5.215}, "sites": [["Hf", "1a", 0, 0, 0], ["Zr", "1c", 0.5, 0.5, 0.5], ["O", "2g", 0, 0.5, 0.1951], ["O", "2g", 0, 0.5, 0.6979]]}}, "structure": {"cell": {"a": 5.051, "b": 5.078, "c": 5.267, "beta": 90.03}, "sites": [["Hf", "2a", 0.2324, 0, 0.032], ["Zr", "2a", 0.2341, 0.5011, 0.4687], ["O", "2a", 0.0367, 0.2498, 0.7327], ["O", "2a", 0.0386, 0.7501, 0.7709], ["O", "2a", 0.428, 0.1387, 0.3662], ["O", "2a", 0.4338, 0.6433, 0.133]], "relaxed_in": "r²SCAN", "starting_structure": "an ordered model of a disordered alloy, made by putting other elements into a structure from the Materials Project or the Crystallography Open Database and relaxing it with the learned potential PET-OMat"}, "ground_state": {"method": "r²SCAN", "program": "dft", "energy_above_hull_meV_per_atom": 19, "magnetic_order": "none"}, "notes_on_the_results": {"notes": ["The shifts of the crystal's sites run from the reference to the crystal, and are measured from the mean of the O atoms. The largest shift in any direction is 0.57 Å, of O.", "The path has a hump, 54% of the way from the crystal to the reference. It may be far smaller or absent on a better path, and another route could be easier. Without the hump, the barrier would be the reference's own height.", "The path has a gap at every point that was calculated.", "Another reference, in space group P2_1/m, lies 53.8 meV per atom above the crystal. Its unrelaxed path's barrier is 53.8 meV per atom. By that route the polarisation would be 68.7 μC/cm² along −b, since other atoms end in other places, and so more or less charge is carried across the crystal.", "Another reference, in space group P4/mmm, lies 50.3 meV per atom above the crystal. Its unrelaxed path's barrier is 55.6 meV per atom. It gives the same polarisation.", "Another reference, in space group P2_1/c, lies 32.8 meV per atom above the crystal. Its unrelaxed path's barrier is 294 meV per atom. It gives the same polarisation.", "The search went on to far references, which take a large shear, or a shift of over 1.2 Å for some atom or 0.56 Å as a root mean square. Their paths' values are printed only for comparison, since a real crystal may well not switch by so long a route.", "A far one, in space group C222_1, lies 211 meV per atom above the crystal. Its unrelaxed path's barrier is 321 meV per atom, and it carries 51.8 μC/cm².", "A far one, in space group C222_1, lies 211 meV per atom above the crystal. Its unrelaxed path's barrier is 384 meV per atom, and it carries 51.8 μC/cm²."]}, "run_times": {"this_property": ["r²SCAN relaxation, 9 runs (12 atoms): from 7 s (72 k-points, 2 steps) to 26 s (96 k-points, 9 steps) on 4 vCPUs (AMD EPYC), summing to 2.4 min.", "r²SCAN relaxation, 7 runs (12 atoms): from 5 s (288 k-points, 2 steps) to 14 s (90 k-points, 13 steps) on 16 vCPUs (AMD EPYC), summing to 62 s.", "r²SCAN single point, 9 runs: from 4 s (6 atoms, 576 k-points) to 19 s (12 atoms, 256 k-points) on 4 vCPUs (AMD EPYC), summing to 97 s.", "r²SCAN single point with band energies, 10 runs: from 5 s (6 atoms, 150 k-points, bands at 90 k-points) to 20 s (12 atoms, 72 k-points, bands at 85 k-points) on 4 vCPUs (AMD EPYC), summing to 82 s.", "r²SCAN single point with band energies, 2 runs (12 atoms): 7 s (64 k-points, bands at 144 k-points) and 9 s (90 k-points, bands at 153 k-points) on 16 vCPUs (AMD EPYC).", "r²SCAN single point with Berry-phase polarisation, 43 runs (12 atoms, 5×5×5 k-mesh): 12 to 47 s each on 4 vCPUs (AMD EPYC), summing to 20 min.", "The learned potential PET-OMat, screening of polarisation-switching paths (12 atoms, 6 paths): 31 s on 4 vCPUs (AMD EPYC).", "Together these used 2.1 vCPU-hours."]}}